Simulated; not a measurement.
{"formula": "AgPH2Se2", "space_group": "C2/m", "property": "electric field gradients and quadrupole couplings", "method": {"name": "r²SCAN+rVV10", "program": "dft", "known_error": "In our tests on 74 crystals, 83 quadrupole couplings of various elements lay typically 10% from the measured ones, and within 25% four times in five, though small ones can be far off."}, "notes": ["The gradients are for atoms at rest. Vzz is the tensor's principal value of largest size. A coupling is the size of eQVzz/h, for the isotope's tabulated quadrupole moment Q (Stone, IAEA, INDC(NDS)-0833, 2021). A site's number counts its element's sites in the structure's order.", "Our tests had no ²H.", "The remaining notes are on the crystal's structure and ground state.", "r²SCAN+rVV10 puts Cu's and Ag's filled d levels too high, so such a compound's gap is typically 0.6 to 1.1 eV too narrow, and can close."], "values": {"sites": {"Ag": {"Vzz_1e21_V_per_m2": 5.9, "asymmetry": 0.21}, "P": {"Vzz_1e21_V_per_m2": 2.52, "asymmetry": 0.66}, "H": {"Vzz_1e21_V_per_m2": 1.61, "asymmetry": 0.02, "Vzz_axis": "towards a neighbouring P", "isotope": "2H", "quadrupole_coupling_size_MHz": 0.111, "highest_NQR_line_MHz": 0.084}, "Se1": {"Vzz_1e21_V_per_m2": 46.7, "asymmetry": 0.26}, "Se2": {"Vzz_1e21_V_per_m2": 43.8, "asymmetry": 0.09}}}, "structure": {"cell": {"a": 10.591, "b": 7.103, "c": 6.458, "beta": 113.51}, "sites": [["Ag", "4g", 0, 0.2349, 0], ["P", "4i", 0.202, 0, 0.7143], ["H", "8j", 0.1248, 0.1564, 0.5941], ["Se", "4i", 0.2105, 0, 0.0579], ["Se", "4i", 0.3959, 0, 0.6701]], "relaxed_in": "r²SCAN+rVV10", "starting_structure": "a calculated one, made by putting other elements into a structure from the Materials Project or the Crystallography Open Database and relaxing it with the learned potential PET-OMat"}, "ground_state": {"method": "r²SCAN+rVV10", "program": "dft", "energy_above_hull_meV_per_atom": 0, "magnetic_order": "none"}, "notes_on_the_results": {"notes": ["Among the atoms of H, Vzz lies along 2 different directions."]}, "run_times": {"this_property": ["r²SCAN+rVV10 single point with electric field gradients (12 atoms, 180 k-points): 9 s on 16 vCPUs (Intel Xeon)."]}}